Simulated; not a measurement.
{"formula": "Y2AuZn", "space_group": "P4/mmm", "property": "electric field gradients and quadrupole couplings", "method": {"name": "r²SCAN", "program": "dft", "known_error": "These runs use's own PAW data, which differ from the ground state's."}, "notes": ["The gradients are for atoms at rest. Vzz is the tensor's principal value of largest size. A coupling is the size of eQVzz/h, for the isotope's tabulated quadrupole moment Q (Stone, IAEA, INDC(NDS)-0833, 2021).", "Spin–orbit coupling is left out, which can move the gradients at and beside Au. In our tests it moved some heavy elements' by next to nothing, and Bi's in Bi₂Se₃ by over half."], "caution": "Some of these results are doubtful; see the notes after them.", "values": {"sites": {"Y": {"Vzz_1e21_V_per_m2": 2.49, "asymmetry": 0.96}, "Au": {"Vzz_1e21_V_per_m2": 11.3, "asymmetry": 0.0, "Vzz_axis": "along c", "isotope": "197Au", "quadrupole_coupling_size_MHz": 149, "highest_NQR_line_MHz": 74.6}, "Zn": {"Vzz_1e21_V_per_m2": -2.1, "asymmetry": 0.0, "isotope": "67Zn", "quadrupole_coupling_size_MHz": 6.19, "highest_NQR_line_MHz": 1.86}}}, "structure": {"cell": {"a": 5.038, "c": 3.594}, "sites": [["Y", "2e", 0, 0.5, 0.5], ["Au", "1a", 0, 0, 0], ["Zn", "1c", 0.5, 0.5, 0]], "relaxed_in": "r²SCAN", "starting_structure": "a calculated one from the Alexandria database"}, "ground_state": {"method": "r²SCAN", "program": "dft", "energy_above_hull_meV_per_atom": 17, "magnetic_order": "none"}, "notes_on_the_results": {"notes": ["By Löwdin's projections in the DFT code, Au's d orbitals hold 9.58 electrons, and dxy + dx²−y² − (dxz + dyz)/2 − dz² is 0.00, with z along the axis of Vzz. These counts move charge from anions to cations, so they compare only between sites with like neighbours, and to about 0.03 electron. A positive imbalance makes Vzz more positive, but uneven p orbitals, which aren't counted, often outweigh it.", "The gradient at Au is less sure than the known error says. Those of linear gold(I) were 11 to 38% too small, and those of square-planar gold(III) up to 1.9 mm/s off, most of all where the measured one is near zero.", "At Y and Zn, a coarser mesh of k-points may change the gradient by up to a quarter, or by 0.04 × 10²¹ V/m² where it is small.", "Where the asymmetry is near 1, Vzz's sign and axis say little."]}, "run_times": {"this_property": ["r²SCAN single point with electric field gradients (4 atoms, 10,752 k-points): 1.7 min on 4 vCPUs (Intel Xeon).", "r²SCAN single point with electric field gradients on a coarser k-mesh as a check (4 atoms, 4,096 k-points): 28 s on 4 vCPUs (Intel Xeon).", "r²SCAN single point (4 atoms, 2,420 k-points): 18 s on 4 vCPUs (AMD EPYC).", "Together these used 9.8 vCPU-minutes."]}}